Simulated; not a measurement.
{"formula": "KHoSiS4", "space_group": "P2_1", "property": "band gap", "method": {"name": "HSE06, without phonons or spin–orbit coupling", "program": "our DFT code", "known_error": "In our tests on six semiconductors with 4f electrons in the core, HSE06's gap was narrower than the measured one, mostly an edge of absorption, by 0.35 eV on average and by up to 0.6."}, "notes": ["HSE06's band edges were sought on its k-mesh, at points where the ground state's bands lie at or near their edges, and where its own levels pointed to a narrower gap. So a place that symmetry doesn't fix is usually taken from those bands, and is only rough.", "Real 4f levels can lie within the gap, and absorb light below it.", "Coordinates of k are in the reciprocal axes of the conventional cell.", "The remaining notes are on the crystal's structure and ground state.", "Ho is calculated as trivalent, with its 4f electrons held in the core, so their moment and levels are left out. Its PAW file is pslibrary's, regenerated with an added f projector that was set by agreement with VASP."], "values": {"band_gap_eV": 3.9, "gap_type": "indirect", "valence_top_at": "near k = (0.37, 0, −0.57)", "conduction_bottom_at": "near k = (0.44, 0, −0.14)", "least_direct_gap_eV": 3.95, "least_direct_gap_at": "zone-boundary point k = (0.5, 0, −0.5)"}, "structure": {"cell": {"a": 6.375, "b": 6.6, "c": 8.584, "beta": 107.44}, "sites": [["K", "2a", 0.2323, 0, 0.4353], ["Ho", "2a", 0.2706, 0.0216, 0.9502], ["Si", "2a", 0.2779, 0.484, 0.1739], ["S", "2a", 0.0772, 0.4282, 0.9318], ["S", "2a", 0.08, 0.4851, 0.3298], ["S", "2a", 0.4761, 0.7492, 0.2], ["S", "2a", 0.48, 0.752, 0.78]], "relaxed_in": "r²SCAN", "starting_structure": "a guess, made by putting other elements into another crystal's structure, and relaxing or resizing it with learned potentials"}, "ground_state": {"method": "r²SCAN", "program": "our DFT code", "energy_above_hull_meV_per_atom": 0, "band_gap_eV": 3.27, "magnetic_order_without_4f_moments": "none"}, "notes_on_the_results": {"notes": ["At their nearest, the two edges' k-points lie 0.25 Å⁻¹ apart."]}, "run_times": {"this_property": ["Our DFT code, HSE06 single point with band energies (14 atoms, 18 k-points, bands at 8 k-points): 4.4 min on 16 vCPUs (Intel Xeon)."]}}